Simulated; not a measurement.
{"formula": "Ti(SeO3)2", "space_group": "P2_1/c", "property": "band gap", "method": {"name": "HSE06, without phonons or spin–orbit coupling, but for the values that name the coupling", "program": "dft", "known_error": "In our tests on 35 oxides of early transition metals to which it gave over 4 eV, HSE06's gap was always wider than the measured one, mostly an edge of absorption, by 1.0 eV on average."}, "structure": {"cell": {"a": 4.772, "b": 8.33, "c": 6.846, "beta": 110.91}, "sites": [["Ti", "2a", 0, 0, 0], ["Se", "4e", 0.3656, 0.1417, 0.6784], ["O", "4e", 0.1005, 0.0527, 0.7526], ["O", "4e", 0.26, 0.1616, 0.1712], ["O", "4e", 0.3341, 0.6539, 0.5933]], "relaxed_in": "r²SCAN", "starting_structure": "a measured one from the Crystallography Open Database"}, "values": {"band_gap_eV": 4.03, "gap_type": "direct", "valence_top_at": "Γ", "conduction_bottom_at": "Γ", "least_direct_gap_eV": 4.03, "band_gap_with_spin_orbit_eV": 4.01}, "ground_state": {"method": "r²SCAN", "program": "dft", "energy_above_hull_meV_per_atom": 0, "band_gap_eV": 2.93, "magnetic_order": "none"}, "notes_on_the_results": {"notes": ["The gap with spin–orbit coupling is HSE06's, less the 0.02 eV that the coupling takes from the gap in r²SCAN on this structure."]}, "run_times": {"this_property": ["HSE06 single point with band energies (18 atoms, 40 k-points, bands at 5 k-points): 2.2 min on 16 vCPUs (AMD EPYC).", "r²SCAN+SOC single point with band energies (18 atoms, 40 k-points, with a search for the band edges): 11 min on 16 vCPUs (AMD EPYC).", "Together these used 3.6 vCPU-hours.", "Of these, the runs added for a study of the band edges with spin–orbit coupling used 3.0 vCPU-hours."]}}